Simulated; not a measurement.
{"formula": "Ba3GaS4Cl", "space_group": "Pnma", "property": "spin–orbit splittings at the band edges", "method": {"name": "r²SCAN with spin–orbit coupling", "program": "dft", "known_error": "In our tests on 11 semiconductors with no atom heavier than tellurium, r²SCAN's split-off energies were typically 5% under the measured ones (in Carrier and Wei, arXiv:cond-mat/0403409), while its gaps are usually too narrow, and its spin splittings have had only one test against measurement (Sakano et al., arXiv:1205.3005)."}, "notes": ["The bands, and so the gap, were made self-consistent with spin–orbit coupling, with no atom moved.", "The crystal has an inversion, which with time reversal keeps every level twofold, so no band's spins are split.", "The remaining notes are on the crystal's structure and ground state.", "The gap in r²SCAN+rVV10 is typically 20 to 30% too narrow, by our tests."], "structure": {"cell": {"a": 12.261, "b": 9.573, "c": 8.411}, "sites": [["Ba", "4c", 0.0186, 0.25, 0.0865], ["Ba", "8d", 0.1676, 0.0195, 0.5833], ["Ga", "4c", 0.3934, 0.25, 0.8104], ["S", "4c", 0.2119, 0.25, 0.8621], ["S", "4c", 0.4932, 0.25, 0.0366], ["S", "8d", 0.0736, 0.5478, 0.1873], ["Cl", "4c", 0.2685, 0.25, 0.3316]], "relaxed_in": "r²SCAN+rVV10", "starting_structure": "a measured one from the Crystallography Open Database"}, "values": {"r²SCAN_gap_without_the_coupling_eV": 3.63, "r²SCAN_gap_with_the_coupling_eV": 3.62, "valence_top_at": "Γ", "conduction_bottom_at": "Γ", "valence_spin_splitting_meV": 0, "valence_spin_splitting_coefficient_α_eV_Å": 0, "conduction_spin_splitting_meV": 0, "conduction_spin_splitting_coefficient_α_eV_Å": 0}, "ground_state": {"method": "r²SCAN+rVV10", "program": "dft", "energy_above_hull_meV_per_atom": 0, "magnetic_order": "none"}, "notes_on_the_results": {"notes": ["Without the coupling, neither edge is a threefold level that lies clear of the other bands, so no split-off energy is given."]}, "run_times": {"this_property": ["r²SCAN single point (36 atoms, 12 k-points): 16 s on 4 vCPUs (AMD EPYC).", "r²SCAN single point (36 atoms, 54 k-points): 16 s on 16 vCPUs (AMD EPYC).", "r²SCAN single point with band energies, 2 runs (36 atoms, 12 k-points): 10 s (bands at 4 k-points) and 34 s (bands at 47 k-points) on 16 vCPUs (AMD EPYC).", "r²SCAN+SOC single point with band energies (36 atoms, 12 k-points, with a search for the band edges over many further k-points): 62 s on 16 vCPUs (AMD EPYC).", "Together these used 34 vCPU-minutes."]}}